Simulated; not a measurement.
{"formula": "Ni2CuAl", "space_group": "P4/mmm", "property": "phonon-limited electrical resistivity", "method": {"name": "Harmonic phonons and their coupling to the electrons by linear response in r²SCAN, without spin–orbit coupling, and then the Boltzmann equation, whose result our own script scales to the converged plasma energy", "program": "dft", "known_error": "In our tests it gave 0.35 to 1.6 times the measured resistivities of 37 compounds, and typically 0.85 times."}, "notes": ["The mesh of phonons stands for a supercell 11 Å wide. The electrons' smearing of 0.4 eV, with which the phonons were calculated, can hide a weak charge-density wave. For the sums over the Fermi surface, the phonons and their coupling were interpolated onto a much denser mesh.", "The resistivity that is given without an axis is the inverse of the conductivity's mean over directions, the mean free path is a mean too, and the plasma energy a root mean square.", "In our tests on 20 superconductors, λ in r²SCAN was typically 1.5 times the value inferred from experiment."], "caution": "Some of these results are doubtful; see the notes after them.", "values": {"resistivity_300K_microohm_cm": 8.7, "resistivity_by_axis_300K_microohm_cm": {"a": 11, "c": 6.3}, "resistivity_rise_300K_percent_per_K": 0.37, "resistivity_77K_microohm_cm": 1.2, "resistivity_of_8nm_wire_along_best_of_three_axes_300K_microohm_cm": 21, "current_weighted_mean_free_path_300K_nm": 22, "drude_lifetime_300K_fs": 34, "electronic_thermal_conductivity_by_wiedemann_franz_300K_W_per_m_K": 84, "plasma_energy_eV": 4.1, "plasma_energy_by_axis_eV": {"a": 3.5, "c": 5.0}, "root_mean_square_fermi_speed_1e6_m_per_s": 0.58, "states_of_both_spins_at_fermi_level_per_eV_per_atom": 0.21, "electron_phonon_coupling_lambda": 0.11, "transport_electron_phonon_coupling": 0.14, "phonon_energy_below_which_half_of_the_transport_coupling_lies_meV": 19, "phonon_energy_below_which_half_of_the_resistivity_at_77K_lies_meV": 16}, "structure": {"cell": {"a": 3.667, "c": 3.332}, "sites": [["Ni", "2e", 0, 0.5, 0.5], ["Cu", "1a", 0, 0, 0], ["Al", "1c", 0.5, 0.5, 0]], "relaxed_in": "r²SCAN", "starting_structure": "a calculated one from the Open Quantum Materials Database"}, "ground_state": {"method": "r²SCAN", "program": "dft", "energy_above_hull_meV_per_atom": 0, "magnetic_order": "none"}, "notes_on_the_results": {"notes": ["The density of states is averaged over much less than 0.1 eV, and a mean over that range differs from it.", "In μΩ cm, the resistivity is 1207 times the transport coupling, λ_tr, over the square of the plasma energy in eV, times 0.94 for how fully 300 K excites the phonons, and times 0.93 for the rest: the current favours the states that scatter least, and the bands change within kT of the Fermi level. The rise with temperature and the value at 77 K are by Ziman's formula, which at 77 K lay 10 to 80% above the full Boltzmann equation in our tests.", "The wire is a square one along c, the best of three directions at right angles, whose walls scatter every electron diffusely. Wires in other directions may differ: in our two tests on cubic metals, they gave up to 7% more in NiAl, and about twice as much in ReO₃.", "The mean free path isn't scaled to the converged plasma energy, and its convergence with the mesh for the Fermi surface wasn't checked. With an eighth of the points on the mesh for the Fermi surface, the resistivity comes out 2% lower, and the wire's differs by under 1%. The full mesh's density of states is within 3% of the converged one. The phonons' own mesh wasn't refined. At q = (0.5, 0, 0), q = (0.5, 0, 0.5), q = (0.5, 0.5, 0) and q = (0.5, 0.5, 0.5) in the reciprocal axes of the cell that is given, where a distortion would double the primitive cell, the phonons are merely interpolated, so an instability there could be missed."]}, "run_times": {"this_property": ["r²SCAN single point (4 atoms, 180 k-points): 8 s on 4 vCPUs (Intel Xeon).", "r²SCAN relaxation (4 atoms, 784 k-points, 4 steps): 17 s on 4 vCPUs (Intel Xeon).", "r²SCAN relaxation (4 atoms, 4,536 k-points, 2 steps): 10 s on 16 vCPUs (Intel Xeon).", "r²SCAN DFPT electron–phonon coupling with its ground state, Boltzmann resistivity and Eliashberg equations (4 atoms, 972 k-points, 36-point q-mesh, 18,432-point fine k- and q-mesh): 8.0 min on 60 vCPUs (Intel Xeon).", "Together these used 8.1 vCPU-hours."]}}